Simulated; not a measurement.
{"fragment": "SiH2I", "formula": "SiH2I", "covered_by": "(Cp)*, 7 in the cell, or 3.9 a nm²", "abbreviations": {"Cp": "cyclopentadienyl, C5H5"}, "face": "C54-TiSi₂(111)", "about": "Part of a network of reactions for the thermal atomic layer deposition of TiSi2 on itself. The slab was cut from the crystal at rev-vdW-DF2's lattice (a = 4.805, b = 8.267, c = 8.541 Å), and is 6.9 Å thick, with its lowest 42% of atoms held and Si outermost. In rev-vdW-DF2 it had the lowest surface energy of 26 endings of 9 low-index faces that aren't polar, each in its smallest cell, at chemical potentials midway between those of the film's equilibria with its two neighbouring solids. In rev-vdW-DF2's tests of this slab with Cl, CO and an adatom, a finer k-mesh than the energies' moved an energy of adsorption by up to 0.01 eV (1.1%), a wider cell (where the site was the same) by 0.006 eV (0.5%), and more held layers by 0.04 eV (3.5%), where the percentages are of those energies' mean size. The film is taken to be this form of the crystal, though it may grow in another, or be amorphous.", "method": "Plane-wave PAW DFT in our DFT code. rev-vdW-DF2 made the structures and vibrations, from starts that learned potentials proposed, and r²SCAN+rVV10, optB88-vdW and RPBE are single points on those structures. optB88-vdW is close kin to rev-vdW-DF2, so their agreement shows little. RPBE has no dispersion, so it binds large fragments too weakly, to the slab and to each other. A star marks what is adsorbed. Energies are electronic, with no zero-point energy unless they say so. PET-MAD ran with D3 dispersion. The slab is Ti32Si64, with its lowest 40 atoms held, in a cell of 1.82 nm² by 25 Å, with a dipole correction. Its k-mesh is 2×2 shifted for structures and 2×2 shifted for energies, which are extrapolated from a Gaussian smearing of 0.2 eV. Each energy had a search for lower electronic states. rev-vdW-DF2's also tested for a magnet, and the other methods have spin only where it found one. In a bond or a structure the slab's atoms are marked (s) and the layer's (l), and z is from the slab's highest atom under the layer alone. Atoms count as bonded within 1.22 times the sum of their covalent radii plus 0.1 Å, and hollows of different stacking aren't told apart. Wavenumbers are with the slab held still, so by the reduced mass the stretch of a bond to one of its atoms is too low, by up to about half where that atom is much the lighter. The layer is held still too, so the stretch of a heavy atom's bond to one of its light atoms can be several times too low. The layer's copies are spectators, and whatever the equation names is added to them. Every structure has that same count, which stay whole on the slab but are arranged anew, and its energy is taken against the layer alone, as its own search arranged it, which needn't be the lowest way. What is added can squeeze the spectators into the rest of a small cell, which can cost more than on a wide face at this coverage. Only a metal atom that is added, bare or in a complex, may bond to spectators, and not if one of its ligands is their like. Any other bond to one counts as another species, and so as another step. Whether such a layer would form, or last at a process's temperature, isn't tested here.", "the_layer_alone_in_rev-vdW-DF2": {"copies_by_their_bonds": {"C to 1 Si": 6, "C to 1 Si and 1 Ti; H to 1 Ti": 1}}, "known_errors": ["Against 9 binding energies of H, O and small molecules on Ru, Rh and Ir, derived from measurements, the mean absolute error was 0.33 eV (29% of the mean size) in rev-vdW-DF2, 0.49 (43%) in r²SCAN+rVV10, 0.33 (29%) in optB88-vdW and 0.29 (25%) in RPBE. In rev-vdW-DF2, all of them were too strong. RPBE's error is mostly that of NH₃ and two alkanes, which it binds too weakly or not at all. In rev-vdW-DF2, 7 differences between them of over 0.2 eV (0.61 on average) were 25% off, and 100% had the right sign. So rev-vdW-DF2 missed our pass mark (0.2 eV and 25%, with differences under 50% off and 85% right in sign). Trends between faces are barely tested. No measured case had a halogen, a precursor or a large ligand, or was on Mo or a compound.", "That check is of clean faces. Among spectators only two values were checked, water's binding among O on Ru and CO's barrier to burning among O on Rh (with 0.44 of a layer, against the measured 0.5), and the mean absolute error was 0.18 eV (20% of the mean size) in rev-vdW-DF2, 0.33 (37%) in r²SCAN+rVV10, 0.18 (21%) in optB88-vdW and 0.27 (30%) in RPBE. These are too few for a pass.", "A lower arrangement may exist. A fragment that is no step's reactant has seldom had such a start.", "Of 161 random states and tops on covered faces, a search twice as long from another seed found one lower by over 0.1 eV for 29 (18%), by 1.12 eV at most, and only a higher one for 25. It found one for 1 of the 2 that had none.", "In 14 random cases with no spin in the narrower cells, VASP's r²SCAN+rVV10 gave the saddles' heights over their two ends within 0.008 eV of this program's on average (1.0% of their mean size), and 0.04 eV at worst."], "search": "The learned potential PET-MAD relaxed 72 starts, and then 48 changes to the lowest. Some were set aside, as a spectator rose out of contact with the slab (27 starts); it bonded to a spectator (13 starts); one of the slab's atoms left its site (4 starts); two spectators came within bonding distance (3 starts); it broke up (3 starts). Another learned potential relaxed the lowest again. DFT relaxed 4 of the proposed structures.", "reaction": "SiH4(g) + HI(g) → SiH2I* + 1.5 H2(g)", "its_energy_eV": {"covered": {"rev-vdW-DF2": -0.7, "r²SCAN+rVV10": -0.77, "optB88-vdW": -0.78, "RPBE": 0.16, "range": "0.94 eV, 156% of their mean size (0.08 eV without RPBE)", "signs": "differ, but only by RPBE's"}, "clean": {"rev-vdW-DF2": -1.49, "r²SCAN+rVV10": -1.47, "optB88-vdW": -1.46, "RPBE": -0.79}}, "rise_from_the_clean_face_eV": {"rev-vdW-DF2": 0.79, "r²SCAN+rVV10": 0.69, "optB88-vdW": 0.68, "RPBE": 0.95, "range": "0.27 eV, 35% of their mean size (0.11 eV without RPBE)", "signs": "agree"}, "in_rev-vdW-DF2": {"bonded": "Si to 1 Si and 1 Ti; H to 1 Ti", "bonded_on_the_clean_face": "Si to 1 Si and 1 Ti; I to 1 Si", "bonds_to_the_slab_Å": {"Si1–Si(s)": [2.28], "Si1–Ti(s)": [2.85], "H3–Ti(s)": [1.96]}, "own_bonds_Å": {"Si1–H2": 1.48, "Si1–H3": 1.6, "Si1–I4": 2.51}, "bader_charge_e": -0.22, "bader_charges_e": {"Si1": 1.48, "H2": -0.62, "H3": -0.63, "I4": -0.46}, "work_function_eV": {"the_layer_alone": 4.3, "with_it": 4.41}, "wavenumbers_cm-1": "48 51 66 154 260 342 375 600 722 1151 1466 2230", "to_the_nearest_spectators_Å": ["H2–H(l) 1.76", "I4–H(l) 2.88", "Si1–H(l) 3.14"], "structure_Å": "Si1 0.00 0.00 1.45; H2 -0.53 1.18 2.16; H3 -1.29 -0.69 0.81; I4 1.16 -1.21 3.32; Ti(s) -1.04 -0.61 -1.13; Si(s) 1.38 0.52 -0.28; H(l) -1.77 2.40 1.94; H(l) 1.03 -3.82 2.11; H(l) 1.57 2.69 1.85"}, "notes": ["Some of the clean face's values are from a cell of another width."], "run_times": ["a search for a fragment's layers with the learned potential PET-MAD (216 atoms): 9,488 s on 16 vCPUs (AMD EPYC).", "anneals by molecular dynamics, and relaxations with a learned potential, and not DFT (166 atoms): 108 s on one shared H100.", "relaxations with a learned potential, and not DFT, 2 runs (166 to 170 atoms): 3 to 5 s each on one shared H100.", "rev-vdW-DF2 relaxation of a slab in our DFT code, 8 runs (166 to 170 atoms): 396 to 847 s each on 16 vCPUs (AMD EPYC, Intel Xeon).", "rev-vdW-DF2 single point on a slab in our DFT code, with a search for lower electronic states, 3 runs (166 to 170 atoms): 70 to 288 s each on 16 vCPUs (AMD EPYC).", "a search for a fragment's poses with the learned potential PET-MAD (100 atoms): 158 s on 16 vCPUs (AMD EPYC).", "a search for a fragment's poses among spectators with the learned potential PET-MAD (170 atoms): 1,543 s on 16 vCPUs (AMD EPYC).", "r²SCAN+rVV10 single point on a slab in our DFT code, with a search for lower electronic states, 2 runs (166 to 170 atoms): 147 to 192 s each on 16 vCPUs (AMD EPYC, Intel Xeon).", "optB88-vdW single point on a slab in our DFT code, with a search for lower electronic states, 2 runs (166 to 170 atoms): 44 to 57 s each on 16 vCPUs (AMD EPYC, Intel Xeon).", "RPBE single point on a slab in our DFT code, with a search for lower electronic states, 2 runs (166 to 170 atoms): 40 to 54 s each on 16 vCPUs (AMD EPYC).", "rev-vdW-DF2 force constants of an adsorbate by finite differences in our DFT code (170 atoms): 731 s on 16 vCPUs (Intel Xeon)."]}